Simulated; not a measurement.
{"formula": "LiGaAs2O7", "space_group": "C2", "property": "phonon spectrum", "method": {"name": "harmonic phonons by finite displacements in r²SCAN", "program": "The DFT code for the forces and phonopy 4.13 for the interpolation, with our own scripts for the force constants and sums", "known_error": "In our tests of r²SCAN on insulators without moments, the highest optical frequency at Γ, without any longitudinal shift, was typically 1.3% from the measured one (91 crystals) and the entropy at 298 K 1.2% (62), with nine in ten within about 6 and 4%, but one soft polar mode was 30% too low."}, "notes": ["The force constants are from frozen waves at 6 distinct wavevectors, on a superlattice that is at least 9 Å across.", "The LO–TO splitting is from Born charges and ε∞ found by perturbation theory with r²SCAN.", "The optical frequencies at Γ are without the shift of the longitudinal modes.", "The sums over the modes are given whether or not the crystal survives to each temperature, and leave out anharmonicity and thermal expansion.", "An instability between the calculated wavevectors could be missed, as could a weak one to a uniform strain.", "The Debye temperature is that of a Debye spectrum with the same mean frequency, and can lie far from the usual one, which rests on the sound waves.", "The dispersion's lines are in the reciprocal axes of the conventional cell, and run from Γ up to the wave that doubles the primitive cell. A point with * is interpolated, which is least sure for the lowest branches, and can make a real mode imaginary. At ζ = 0 the longitudinal modes have their shift for that direction. On a superlattice under 10 Å across, a low mode with * can be off by half or more, as one was in our test of HfVGe. Here the interpolation may well make the lowest modes too soft.", "Wavevectors q are in the reciprocal axes of the conventional cell. After ≡ comes the shortest equivalent one.", "The remaining notes are on the crystal's structure and ground state.", "The gap in r²SCAN is typically 20 to 30% too narrow, by our tests."], "caution": "Some of these results are doubtful; see the notes after them.", "structure": {"cell": {"a": 6.654, "b": 8.191, "c": 4.703, "beta": 104.17}, "sites": [["Li", "2a", 0, 0, 0], ["Ga", "2a", 0, 0.3752, 0], ["As", "4c", 0.2151, 0.7152, 0.4065], ["O", "2b", 0, 0.8014, 0.5], ["O", "4c", 0.1067, 0.1946, 0.2736], ["O", "4c", 0.1631, 0.5308, 0.2633], ["O", "4c", 0.25, 0.3578, 0.8336]], "relaxed_in": "r²SCAN", "starting_structure": "a calculated one from the Materials Project"}, "values": {"has_imaginary_modes": false, "highest_frequency_cm-1": 1013, "optical_frequencies_at_gamma_cm-1": [37, 107, 146, 183, 197, 204, 205, 219, 262, 281, 298, 305, 337, 354, 372, 374, 380, 408, 442, 442, 493, 495, 550, 783, 820, 830, 865, 879, 931, 951], "highest_longitudinal_frequency_at_gamma_cm-1": 1013, "frequencies_at_zone_boundary_cm-1": {"q = (1/2, 1/2, 1/2)": [47, 106, 112, 128, 135, 168, 171, 190, 197, 213, 232, 249, 270, 291, 316, 335, 341, 351, 372, 396, 432, 445, 469, 482, 498, 566, 776, 823, 841, 877, 906, 936, 977], "q = (1/2, 1/2, 0)": [55, 80, 107, 133, 141, 151, 156, 168, 199, 227, 238, 260, 268, 294, 326, 342, 347, 353, 370, 391, 409, 446, 458, 496, 516, 579, 794, 834, 853, 865, 887, 936, 994], "q = (0, 0, 1/2)": [55, 106, 111, 133, 147, 153, 176, 206, 216, 217, 234, 249, 273, 273, 291, 327, 332, 374, 385, 396, 415, 441, 459, 485, 518, 549, 781, 813, 851, 868, 920, 934, 979], "q = (1, 0, 0) ≡ (0, 1, 0)": [94, 95, 130, 138, 141, 161, 165, 195, 213, 213, 225, 243, 283, 289, 311, 327, 330, 341, 369, 405, 420, 443, 450, 477, 503, 596, 782, 829, 844, 876, 881, 925, 1012], "q = (1, 0, 1/2) ≡ (0, 1, 1/2)": [95, 108, 114, 127, 137, 149, 164, 167, 186, 219, 220, 243, 271, 278, 301, 339, 340, 363, 384, 408, 434, 445, 452, 475, 483, 583, 780, 818, 843, 879, 897, 939, 973]}, "dispersion_cm-1": {"(ζ, 0, 0)": {"ζ = 0": [0, 0, 0, 43, 107, 148, 190, 197, 205, 206, 232, 274, 281, 298, 337, 337, 354, 372, 376, 403, 408, 442, 457, 493, 550, 552, 820, 820, 861, 865, 884, 951, 967], "ζ = 1/2*": [63, 80, 96, 134, 142, 157, 160, 170, 181, 211, 237, 253, 273, 320, 323, 340, 350, 354, 367, 397, 415, 450, 458, 489, 508, 584, 797, 835, 849, 872, 886, 938, 987], "ζ = 1": [94, 95, 130, 138, 141, 161, 165, 195, 213, 213, 225, 243, 283, 289, 311, 327, 330, 341, 369, 405, 420, 443, 450, 477, 503, 596, 782, 829, 844, 876, 881, 925, 1012]}, "(0, ζ, 0)": {"ζ = 0": [0, 0, 0, 37, 107, 146, 183, 204, 204, 219, 219, 262, 281, 305, 306, 338, 354, 372, 374, 380, 436, 442, 444, 495, 519, 575, 783, 830, 849, 875, 879, 931, 1013], "ζ = 1/2*": [52, 65, 89, 108, 136, 138, 184, 197, 201, 220, 231, 256, 291, 294, 310, 324, 337, 348, 373, 393, 428, 446, 448, 487, 512, 586, 783, 829, 847, 875, 880, 929, 1012], "ζ = 1": [94, 95, 130, 138, 141, 161, 165, 195, 213, 213, 225, 243, 283, 289, 311, 327, 330, 341, 369, 405, 420, 443, 450, 477, 503, 596, 782, 829, 844, 876, 881, 925, 1012]}, "(0, 0, ζ)": {"ζ = 0": [0, 0, 0, 70, 107, 147, 184, 197, 205, 206, 232, 264, 298, 301, 337, 354, 357, 372, 377, 403, 408, 442, 451, 493, 495, 550, 783, 820, 865, 877, 910, 951, 962], "ζ = 1/4*": [54, 61, 83, 122, 125, 135, 178, 192, 205, 219, 241, 249, 283, 291, 318, 341, 355, 368, 379, 396, 412, 440, 458, 485, 511, 549, 780, 827, 845, 876, 917, 939, 973], "ζ = 1/2": [55, 106, 111, 133, 147, 153, 176, 206, 216, 217, 234, 249, 273, 273, 291, 327, 332, 374, 385, 396, 415, 441, 459, 485, 518, 549, 781, 813, 851, 868, 920, 934, 979]}}, "density_of_states": {"bin_width_cm-1": 100, "percent_of_modes": [6, 20, 15, 18, 14, 5, 0, 3, 11, 7, 0]}, "mean_frequency_cm-1": 413, "mean_frequency_by_element_cm-1": {"Li": 303, "Ga": 229, "As": 333, "O": 479}, "debye_temperature_of_the_mean_frequency_K": 793, "widest_gap_cm-1": 179, "branch_groups": [{"branches": 26, "range_cm-1": [0, 596], "kinetic_energy_percent": {"O": 57, "As": 20, "Ga": 11, "Li": 11}}, {"branches": 7, "range_cm-1": [775, 1013], "kinetic_energy_percent": {"O": 87, "As": 12}}], "zero_point_energy_meV_per_atom": 76.9, "vibrational_free_energy_meV_per_atom": {"50 K": 77, "100 K": 75, "200 K": 67, "298 K": 51, "600 K": -30, "1000 K": -192}, "vibrational_entropy_J_per_K_mol_atoms": {"50 K": 1.2, "100 K": 4.5, "200 K": 11.9, "298 K": 18.3, "600 K": 32.6, "1000 K": 44.5}, "isochoric_heat_capacity_J_per_K_mol_atoms": {"50 K": 2.6, "100 K": 7.3, "200 K": 14.1, "298 K": 17.8, "600 K": 22.4, "1000 K": 23.9}, "isochoric_specific_heat_at_298_K_J_per_g_K": 0.579, "mean_on_site_force_constant_N_per_m": {"Li": 44, "Ga": 270, "As": 781, "O": 292}, "rms_displacement_along_one_axis_at_298_K_Å": null, "rms_displacement_along_one_axis_at_0_K_Å": null, "rms_displacement_by_axis_at_298_K_Å": null}, "ground_state": {"method": "r²SCAN", "program": "dft", "energy_above_hull_meV_per_atom": 0, "magnetic_order": "none"}, "notes_on_the_results": {"notes": ["No mode is imaginary at the wavevectors that were calculated. Between them the interpolation dips to 17i cm⁻¹ in a few modes, which is probably its own error.", "The zone's boundary is listed only where a wave doubles the cell. The softest mode there has 59% of its kinetic energy on O, 20% on As and 14% on Li.", "The displacements are unsettled and may be far off, and the sums at 50 to 200 K are less sure than the rest, since they rest on the longest waves, which the interpolation makes too soft."]}, "run_times": {"this_property": ["r²SCAN single point, 155 runs: from 12 s (11 atoms, 96 k-points) to 30 s (22 atoms, 48 k-points) on 4 vCPUs, summing to 58 min.", "r²SCAN DFPT permittivity and Born charges with their ground state (11 atoms, 80 k-points, further k-points of its own for the field's response): 12 s on 16 vCPUs (AMD EPYC).", "phonopy, phonon spectrum and thermal properties from given force constants (11 atoms): 4 s on 4 vCPUs (AMD EPYC).", "phonopy, phonon density of states from given force constants (11 atoms): 3 s on 4 vCPUs (AMD EPYC).", "phonopy, phonon dispersion from given force constants (11 atoms): 2 s on 4 vCPUs (AMD EPYC).", "Together these used 3.9 vCPU-hours."]}}